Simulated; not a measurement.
{"formula": "BN", "space_group": "F-43m", "property": "a dopant's or impurity's charge states, levels and formation energy", "of": {"defect": "Gd on B's site"}, "series": ["Guests on B's site in BN (F-43m)", "Gd on B's site in different crystals"], "results": {"r²SCAN": {"method": {"name": "r²SCAN supercell at one k-point, searched from several starting structures in PBEsol, corrected for its size, and set against HSE06's band edges, with the energies of the states that are stable or nearly so from a larger supercell of 280 atoms, with the 4f electrons of Gd held in the core, as many as Gd³⁺ has", "program": "VASP 6.6.1 for the supercells and the alignment of the band edges, and our DFT code for the host's permittivities, gap in HSE06 and competing phases, with our own scripts for the search, the relaxations and the size correction", "known_error": "As it's run here, against 16 measured levels of s and p elements on a site (12 in Si or Ge), this method was 0.09 eV off on average, or 7% of the gap (34% at worst), where guessing mid-gap is 31% off. That passed our mark. It gave no value for 2 more. The tests of the method as it's run here weren't blind: the calculation, and our rules for which values count, were refined after results on those cases had been seen, though nothing was fitted to them. Any level at which the 4f shell of Gd gains or loses an electron is missing, and so is any charge that needs one. Localised holes have come out as much as 0.8 eV too deep, which for Zn in Ga₂O₃ was 108% of the measured depth. Formation energies were checked only for 8 interstitial 3d metals in Si, and were 0.43 eV (16%) from measured ones on average, and mostly too low.", "formation_energies": "They are VASP's, all raised by 0.05 eV, which is our DFT code's difference from it on single points at a charge of 0, each with its own elements. That is because VASP's PAW files here are lighter."}, "values": {"host_band_gap_in_HSE06_eV": 5.79, "stable_charges": [2, 1, 0], "transition_levels": [{"charges": "+2/+1", "above_valence_band_eV": null, "below_conduction_band_eV": null}, {"charges": "+1/0", "rests_on": "the carrier's orbital in the distorted cell without it, which avoids self-interaction", "above_valence_band_eV": 0.7, "below_conduction_band_eV": 5.08, "kind": "hole localised at the defect"}], "formation_energy_with_fermi_level_at_valence_band_top_eV": {"+2": 11.26, "+1": 11.3, "0": 12.01}, "formation_energy_with_fermi_level_in_mid_gap_eV": 12.01, "growth_for_these_energies": {"favours_the_defect": "most", "chemical_potentials_from_elements_at_0_K_eV": {"Gd": -2.75, "B": -1.6}, "in_equilibrium_with": ["solid GdBN₂ from the Materials Project"]}, "unpaired_electrons_outside_4f_shells": {"+2": null, "+1": 1, "0": 0}, "capture_of_a_carrier": {"charge_before": 1, "captures": "electron", "zero_phonon_line_eV": 5.09, "relaxation_energy_eV": 0.61, "mean_phonon_energy_meV": 119, "huang_rhys_factor": null, "classical_barrier_to_nonradiative_capture_eV": 8.21, "emission_peak_if_radiative_eV": 4.48, "emission_width_at_300_K_eV": 0.64}}, "bader_charges": {"method": "Bader's partition of r²SCAN's density in our DFT code, on VASP's structures and spins, in units of e. They are usually much smaller than formal charges.", "by_the_cell's_charge": {"+2": {"guest": 1.86, "atom_that_it_replaces": 2.26, "nearest_neighbours": [{"element": "N", "count": 4, "mean_charge": -1.99, "in_the_perfect_crystal": -2.26}]}, "0": {"guest": 1.78, "atom_that_it_replaces": 2.26, "nearest_neighbours": [{"element": "N", "count": 4, "mean_charge": -2.19, "in_the_perfect_crystal": -2.26}]}}}, "second_code": {"method": "Our DFT code repeated the stable states in r²SCAN as single points on VASP's structures and spins, with its own PAW files and its own energies of the elements. It then searched each for a lower electronic state, with the spin free and the atoms held. The structures, the band edges, any change in a larger supercell and any hydrogen-like estimate are taken from the first calculation, so those aren't checked. For a localised carrier only the closed shell at its structure was repeated, since its energy is taken from that.", "levels_above_valence_band": {"(+1/0)": {"VASP_eV": 0.7, "dft_eV": 0.65, "difference_as_percent_of_the_gap": -1.0}}, "formation_energy_from_the_elements_in_mid_gap": {"VASP_eV": 10.8, "dft_eV": 10.85, "difference_as_percent": 0.5}, "search_by_charge": {"+2": "It found no state more than 0.05 eV lower.", "0": "It found no state more than 0.05 eV lower."}}}, "HSE06": {"method": {"name": "HSE06 supercell at one k-point, with the atoms relaxed from where r²SCAN left them after a search in PBEsol, and corrected for its size, with r²SCAN's changes of energy in a larger supercell of 280 atoms, with the 4f electrons of Gd held in the core, as many as Gd³⁺ has", "program": "Our DFT code, after the semilocal runs in VASP 6.6.1, with our own scripts for the search, the relaxations and the size correction", "known_error": "As it's run here, against 18 measured levels of s and p elements on a site (13 in Si or Ge), this method was 0.08 eV off on average, or 9% of the gap (36% at worst), and mostly too high, where guessing mid-gap is 32% off. That passed our mark. The tests of the method as it's run here weren't blind: the calculation, and our rules for which values count, were refined after results on those cases had been seen, though nothing was fitted to them. Any level at which the 4f shell of Gd gains or loses an electron is missing, and so is any charge that needs one. It usually binds a localised hole less deeply than the study in r²SCAN does."}, "values": {"host_band_gap_eV": 5.79, "stable_charges": [1, 0], "transition_levels": [{"charges": "+1/0", "above_valence_band_eV": 0.34, "below_conduction_band_eV": 5.45}], "capture_of_a_carrier": {"charge_before": 1, "captures": "electron", "zero_phonon_line_eV": 5.45, "relaxation_energy_eV": 0.65, "mean_phonon_energy_meV": 102, "huang_rhys_factor": null, "classical_barrier_to_nonradiative_capture_eV": 8.82, "emission_peak_if_radiative_eV": 4.8, "emission_width_at_300_K_eV": 0.62}}}, "DD-RSH-CAM": {"method": {"name": "DD-RSH-CAM supercell at one k-point, with the atoms relaxed from where r²SCAN left them after a search in PBEsol, and corrected for its size, with r²SCAN's changes of energy in a larger supercell of 280 atoms, with the 4f electrons of Gd held in the core, as many as Gd³⁺ has", "program": "Our DFT code, after the semilocal runs in VASP 6.6.1, with our own scripts for the search, the relaxations and the size correction", "known_error": "As it's run here, against 16 measured levels of s and p elements on a site (13 in Si or Ge), this method was 0.10 eV off on average, or 10% of the gap (42% at worst), and mostly too high, where guessing mid-gap is 31% off. That passed our mark. It gave no value for 2 more. The tests of the method as it's run here weren't blind: the calculation, and our rules for which values count, were refined after results on those cases had been seen, though nothing was fitted to them. Any level at which the 4f shell of Gd gains or loses an electron is missing, and so is any charge that needs one. Localised holes have come out over 1 eV too deep, which for Li in MgO is over 150% of the measured depth."}, "values": {"host_band_gap_eV": 6.54, "stable_charges": [2, 1, 0], "transition_levels": [{"charges": "+2/+1", "above_valence_band_eV": 0.09, "below_conduction_band_eV": 6.45}, {"charges": "+1/0", "above_valence_band_eV": 0.79, "below_conduction_band_eV": 5.75}], "capture_of_a_carrier": {"charge_before": 1, "captures": "electron", "zero_phonon_line_eV": 5.75, "relaxation_energy_eV": 0.72, "mean_phonon_energy_meV": 117, "huang_rhys_factor": null, "classical_barrier_to_nonradiative_capture_eV": 8.84, "emission_peak_if_radiative_eV": 5.04, "emission_width_at_300_K_eV": 0.69}}}}, "agreement": "The functionals r²SCAN, HSE06 and DD-RSH-CAM agree that this defect can turn positive (a donor level), but not on its charges: in r²SCAN and DD-RSH-CAM it is stable at a charge of +2, +1 and 0; in HSE06 at +1 and 0. A level counts here however deep it is, and needn't dope the crystal. The one level that can be compared is (+1/0): r²SCAN, HSE06 and DD-RSH-CAM put it 12%, 6% and 12% of the way up their gaps, and differ by 6% of the gap. Levels that aren't settled in r²SCAN are left out of this comparison, and may differ more. These results aren't independent: the hybrids start from r²SCAN's structures and spins, or from each other's, and try no other charge, and r²SCAN takes HSE06's band edges.", "formation_energy_from_the_elements_in_mid_gap": {"about": "The guest comes from its element at 0 K, and any atom that it replaces returns to its own, so no compound limits their chemical potentials. The Fermi level is in the middle of HSE06's gap, and each method has its own lowest charge there. The elements have r²SCAN's structures and magnetic orders in each method, but for weak moments and moves worth under 0.05 eV, and any change that r²SCAN found in a larger supercell is added in each. Unless it's noted otherwise, the r²SCAN and rev-vdW-DF2 values are VASP's, shifted by our DFT code's difference from it on single points in r²SCAN. The HSE06 value comes from the same code and supercells as its levels, with no dispersion forces. The rev-vdW-DF2 value comes from single points in VASP on r²SCAN's structures and spins, at each charge within 0.5 eV of the lowest in r²SCAN. HSE06's and rev-vdW-DF2's formation energies haven't been checked against measurements. The 4f electrons of Gd are held in the core, in the metal too, which may move all these values alike by some tenths of an eV.", "r²SCAN": {"program": "VASP, shifted towards our DFT code", "charge": 0, "energy_eV": 10.85}, "HSE06": {"program": "our DFT code", "charge": 0, "energy_eV": 10.88, "by_charge_with_fermi_level_at_valence_band_top_eV": {"+1": 10.55, "0": 10.88}}, "rev-vdW-DF2": {"program": "VASP, shifted towards our DFT code", "charge": 0, "energy_eV": 10.81}, "agreement": {"on_the_sign": "they agree", "spread_eV": 0.07, "spread_as_percent_of_the_mean_size": 1}}, "explaining_quantities": {"about": "These are for the first supercell, and the charges that came out stable, except those whose energy is only an estimate. Each functional relaxes from the last one's structure, and stops once it's predicted to gain under 8 meV more (16 in r²SCAN, after its first step), so distances may be a few hundredths of an Å off its own minimum, or still the last one's. One k-point can split bonds that should be equal, by as much as 6% for a soft centre in a narrow gap, and so a splitting of that size doesn't show a real distortion. A guest's move off its site may be false too. Orbitals are Kohn–Sham ones at the supercell's one k-point, which misses the band edges, and count from that functional's own valence-band top with no correction for the cell's charge, so they aren't transition levels. The nearest atoms needn't all be bonded.", "host_band_edges_on_r²SCAN's_structure_with_the_mean_potentials_aligned": {"r²SCAN": {"valence_band_top_eV": 0.0, "conduction_band_bottom_eV": 4.98}, "HSE06": {"valence_band_top_eV": -0.7, "conduction_band_bottom_eV": 5.09}}, "host_static_permittivity_in_r²SCAN_principal_values": [6.9, 6.9, 6.9], "r²SCAN": {"moments_and_shares": "within VASP's atomic spheres", "nearest_atoms_of_the_replaced_atom_Å": {"N": [1.56, 1.56, 1.56, 1.56]}, "by_charge": {"+2": {"is_settled": false, "nearest_atoms_Å": {"N": [1.93, 1.99, 2.01, 2.02]}, "guest_off_its_site_Å": 0.24, "largest_move_of_a_host_atom_Å": 0.6, "the_cell's_moment_μB": 0, "highest_filled_orbital": {"eV": -0.27, "percent_on_the_guest": 8}, "lowest_empty_orbital": {"eV": 0.16, "percent_on_the_guest": 24}}, "+1": {"nearest_atoms_Å": {"N": [1.97, 1.99, 1.99, 2.01]}, "guest_off_its_site_Å": 0.13, "largest_move_of_a_host_atom_Å": 0.54, "percent_of_the_trapped_carrier_on_the_guest": 27}, "0": {"no_atom_moved_in_this_functional": true, "nearest_atoms_Å": {"N": [1.98, 1.98, 1.99, 1.99]}, "guest_off_its_site_Å": 0.03, "largest_move_of_a_host_atom_Å": 0.44, "the_cell's_moment_μB": 0, "highest_filled_orbital": {"eV": 0.47, "percent_on_the_guest": 27}, "lowest_empty_orbital": {"eV": 5.68, "percent_on_the_guest": 10}}}}, "HSE06": {"moments_and_shares": "Hirshfeld's and Voronoi's, in our DFT code", "nearest_atoms_of_the_replaced_atom_Å": {"N": [1.56, 1.56, 1.56, 1.56]}, "by_charge": {"+1": {"nearest_atoms_Å": {"N": [1.96, 1.97, 2.01, 2.02]}, "guest_off_its_site_Å": 0.21, "largest_move_of_a_host_atom_Å": 0.56, "the_cell's_moment_μB": 1, "moment_on_the_guest_μB": 0.11, "highest_filled_orbital": {"eV": 0.05, "percent_on_the_guest": 5}, "lowest_empty_orbital": {"eV": 1.41, "percent_on_the_guest": 11}}, "0": {"nearest_atoms_Å": {"N": [1.97, 1.98, 1.99, 1.99]}, "guest_off_its_site_Å": 0.03, "largest_move_of_a_host_atom_Å": 0.43, "the_cell's_moment_μB": 0, "highest_filled_orbital": {"eV": 0.33, "percent_on_the_guest": 9}, "lowest_empty_orbital": {"eV": 6.51, "percent_on_the_guest": 2}}}}, "DD-RSH-CAM": {"moments_and_shares": "Hirshfeld's and Voronoi's, in our DFT code", "nearest_atoms_of_the_replaced_atom_Å": {"N": [1.56, 1.56, 1.56, 1.56]}, "by_charge": {"+2": {"nearest_atoms_Å": {"N": [1.99, 1.99, 2.01, 2.01]}, "guest_off_its_site_Å": 0.23, "largest_move_of_a_host_atom_Å": 0.55, "the_cell's_moment_μB": 0, "highest_filled_orbital": {"eV": -0.27, "percent_on_the_guest": 6}, "lowest_empty_orbital": {"eV": 2.15, "percent_on_the_guest": 11}}, "+1": {"nearest_atoms_Å": {"N": [1.97, 1.98, 2.01, 2.01]}, "guest_off_its_site_Å": 0.18, "largest_move_of_a_host_atom_Å": 0.57, "the_cell's_moment_μB": 1, "moment_on_the_guest_μB": 0.11, "highest_filled_orbital": {"eV": 0.04, "percent_on_the_guest": 6}, "lowest_empty_orbital": {"eV": 2.48, "percent_on_the_guest": 12}}, "0": {"nearest_atoms_Å": {"N": [1.98, 1.98, 1.99, 1.99]}, "guest_off_its_site_Å": 0.03, "largest_move_of_a_host_atom_Å": 0.43, "the_cell's_moment_μB": 0, "highest_filled_orbital": {"eV": 0.28, "percent_on_the_guest": 9}, "lowest_empty_orbital": {"eV": 7.29, "percent_on_the_guest": 2}}}}}, "structure": {"host": {"relaxed_in": "r²SCAN", "relaxed_by": "our DFT code", "cell": {"a": 3.61}, "sites": [["B", "4a", 0, 0, 0], ["N", "4c", 0.25, 0.25, 0.25]], "starting_structure": "a measured one from the Crystallography Open Database"}, "defect_in_r²SCAN": {"supercell_vectors_Å": [[-7.219, 0.0, 7.219], [0.0, 7.219, 7.219], [-7.219, 7.219, 0.0]], "the_16_nearest_atoms_from_the_guest_by_charge_Å": {"+2, not settled": [["N", 1.17, 1.13, 1.04], ["N", -1.25, -1.28, 0.87], ["N", -1.21, 0.93, -1.31], ["N", 0.96, -1.23, -1.29], ["B", -0.05, 1.79, 1.72], ["B", 1.83, -0.08, 1.71], ["B", 1.82, 1.78, -0.16], ["B", -1.97, -0.15, 1.66], ["B", -0.12, -2.0, 1.65], ["B", -1.96, 1.72, -0.21], ["B", 1.75, -1.98, -0.21], ["B", -0.12, 1.71, -2.05], ["B", 1.74, -0.15, -2.04], ["N", -0.97, 0.77, 2.5], ["B", -1.96, -2.0, -0.21], ["N", 0.81, -1.0, 2.5]], "+1": [["N", -1.22, -1.0, 1.18], ["N", 1.05, 1.25, 1.14], ["N", 1.16, -1.08, -1.21], ["N", -1.16, 1.23, -1.08], ["B", 1.84, -1.77, 0.01], ["B", -0.04, -1.76, -1.88], ["B", -0.11, -1.74, 1.9], ["B", -1.94, -1.73, 0.07], ["B", 1.8, 0.17, 1.89], ["B", 1.84, 0.12, -1.87], ["B", -1.92, 0.16, -1.83], ["B", 1.79, 1.99, 0.06], ["B", -0.09, 1.98, -1.83], ["B", -1.93, 0.1, 1.9], ["B", -0.03, 1.98, 1.88], ["B", -1.91, 1.97, 0.0]], "0": [["N", 1.16, 1.16, 1.11], ["N", -1.16, -1.16, 1.11], ["N", 1.14, -1.14, -1.18], ["N", -1.14, 1.14, -1.18], ["B", 1.87, 0.04, 1.83], ["B", 0.04, 1.87, 1.83], ["B", -0.05, -1.87, 1.83], ["B", -1.87, -0.04, 1.83], ["B", 1.86, -1.86, -0.08], ["B", -1.86, 1.86, -0.08], ["B", -1.87, -1.86, 0.01], ["B", 1.86, 1.87, 0.01], ["B", 0.04, -1.86, -1.9], ["B", 1.86, -0.04, -1.9], ["B", -1.86, 0.04, -1.9], ["B", -0.04, 1.86, -1.9]]}}}, "notes": {"on all the methods": ["Charges from +2 to −2 were calculated, in a supercell of 128 atoms whose images lie 10.2 Å apart. There, at one mean-value k-point, away from Γ, VASP relaxed 36 defect structures with PBEsol, and then, with r²SCAN, the best at each charge that the defect held. A relaxation stops, often at its first step in the second functional, once it is predicted to gain under 4 meV more in the first or 8 meV in the second (16 after its first step), and that gain is counted. One that runs out of steps may have up to 50 meV left. The size correction (after Kumagai and Oba) uses a static permittivity of 6.9. Of the structures in PBEsol, 20 began from random distortions, at charges of +2, +1 and 0. Where PBEsol left other forms near the best there, the lowest few were relaxed in r²SCAN too. That stage found no clearly lower state that is counted.", "An electron that might trap itself beside it wasn't sought.", "At a charge of 0 the larger supercell changed the energy by far more than is usual, so the two cells may have relaxed to different structures, and the energies and levels there are less sure.", "Only the nearest neighbours are listed, so longer bonds may be left out.", "Every value leaves out spin–orbit coupling, which in r²SCAN hardly changes the host's gap.", "The host was relaxed with its symmetry kept. On a coarser k-mesh that both codes took, VASP's gap with the supercell's PAW files differs from our DFT code's in HSE06 by −0.008 eV (−0.1%), and in DD-RSH-CAM by −0.005 eV (−0.1%).", "DD-RSH-CAM's share of exact exchange comes from the electronic permittivity in r²SCAN, and wasn't made self-consistent. Fitted to the screening in the random-phase approximation on r²SCAN's bands, its inverse range is 1.65 Å⁻¹.", "The search can still miss a lower structure. In 91 settled defects of a random sample, twelve further random starting structures at each charge that they held lowered the least energy at some Fermi level by over 0.1 eV in 11, in r²SCAN's first supercell. The median of those falls was 0.4 eV (17% of the gap), and the largest 1.9 eV. Counting unstable charges too, 27 of 424 states fell by over 0.1 eV. This record's values include no such further random structures.", "To scale any error here, 0.1 eV is 1.7% of this crystal's gap in HSE06. The tests and other runs of ours that the methods' notes cite mostly used earlier builds of the programs."], "on r²SCAN": ["Aligned by the mean electrostatic potential, HSE06's valence-band top lies 0.70 eV below r²SCAN's, and its conduction-band bottom 0.11 eV above r²SCAN's, whose gap is 4.98 eV with the supercell's settings. Unless it is said below, a deep level stays put while those edges move, so its depth changes by that edge's shift.", "With r²SCAN, VASP also relaxed the states that are stable or nearly so in a larger supercell, of 280 atoms whose images lie 13.0 Å apart, and corrected them likewise. That changed their energies by −0.37 eV at +2, −0.32 eV at +1, −0.26 eV at +1 with the hole trapped, −0.42 eV at +1 with the hole trapped in another way and −0.64 eV at 0. The results include those changes, while the structures and the relaxation that follows a capture are the first cell's. Any other charge takes the change of the nearest one that was repeated without a trapped carrier. Counting from the valence-band top, the first cell alone gave (+1/0) at 1.03 eV. A still larger cell might move (+1/0) and the formation energy by up to as much again, either way.", "The level (+2/+1) isn't settled, since if the localised hole comes out too deep, it comes out too near the valence band. The crossing (+2/0) doesn't depend on that, and lies 0.37 eV above the valence-band top. At the level (+1/0) the hole is localised on and around one N (one with 3 B and 1 Gd neighbours). Its energy is taken from the orbital that it empties, in the distorted cell with that orbital filled, since r²SCAN would spread it out, and moves with the valence-band top from r²SCAN to HSE06.", "At a charge of 0, it has 4 N at 1.99 Å, where B had 4 N at 1.56 Å. At a charge of +2, it has 4 N at 1.93 to 2.02 Å, where B had 4 N at 1.56 Å. At a charge of +1 the defect has the localised hole. 40% of its orbital is on one N, with 27% on one Gd nearby. The N's 3 bonds to B, of 1.50 Å, lengthen by 0.04 Å, and its bond to Gd, of 1.99 Å, hardly changes.", "At a charge of +1 the defect can capture an electron from the conduction-band bottom, which frees 5.09 eV. The atoms then move, by 1.9 amu^½ Å in mass-weighted distance, and give 0.61 eV to phonons, so the emission peaks at 4.48 eV. Of that relaxation, 0.17 eV is the correction for the cell's size, mostly for the ions' polarisation beyond it. The motion and its forces are only those within the cell. By the forces that set off that motion, the phonons' mean energy is 119 meV. That makes the band 0.63 eV wide at half its height in the cold, and 0.64 eV at 300 K. The two states' parabolas cross 8.2 eV up, which is the classical barrier to capture without light. Any error in HSE06's gap passes into these energies. Stiff modes rule the phonons' mean energy, and far softer ones the atoms' motion, so that Huang–Rhys factor can't be trusted. This isn't the light of a transition within Gd's own d or f shells, which wasn't calculated. In our tests of an earlier version of this method in GaN, emission peaks were 0.15 to 0.9 eV too low, or 4 to 26% of its gap.", "The spin isn't settled, since in the first supercell, with two unpaired electrons the charge of +2 lies only about 0.06 eV higher than with none. The 4f electrons of Gd are held in the core, so any band edge, level or trapping that they would bring is left out.", "These numbers aren't settled, and are only for information. Counted from the valence-band top, the runs put the level (+2/+1) at 0.04 eV.", "N₂ is taken as no richer than at 1000 K and 1 bar, and all else is at 0 K.", "The supercell's shape and volume were held, and the strain around this Gd reaches its images, so the formation energies may be too high or too low.", "HSE06 often makes so wide a gap too narrow, by a few tenths of an eV or, in the widest, by over 2 eV, so levels may lie further from one edge or both than is given, and one just inside the true gap may be missed. The edges' error also passes into the formation energies of charged states, and of those with a shallow or localised carrier.", "The chemical potentials rest on energies at 0 K in r²SCAN, by our DFT code, of the elements, the host and any competing phases, each relaxed within its symmetry and searched for lower magnetic states in small cells. Those phases were picked from lists of known and predicted crystals by earlier calculations and learned potentials' estimates, so one may have been missed. Unmeasured cells that seem to be only the host with a little of the guest weren't counted.", "The formation energy depends only on the difference between the two chemical potentials, and other pairs may give the same.", "The potentials depend on a compound of which our lists have no measured structure. If it isn't really so stable, the defect would usually cost less.", "In our DFT code's runs too the 4f electrons of Gd were held in the core, which can put a potential that is counted from the metal some tenths of an eV off.", "This Gd has no valence electron left to give once the defect's charge is 0, so at +2 the further holes are on the host's atoms."], "on HSE06": ["Our DFT code then relaxed the perfect cell and five of the defect's structures in HSE06, on the same lattice. The perfect cell's atoms hardly moved. The valence-band top is the perfect cell's highest level, moved by HSE06's step from its k-point to the true top, and the gap of 5.8 eV is HSE06's by our DFT code.", "At each structure's end our DFT code searched for a lower electronic state, with the net spin free. The atoms were held in that search, so it can miss a state that is lower only once they have moved. At a charge of +2 the state that counts is that search's, with opposed moments and no net spin, and lies 0.26 eV below the state with no net spin from which the search began, which is part of its gain on relaxing.", "With r²SCAN, VASP also relaxed the states that are stable or nearly so in a larger supercell, of 280 atoms whose images lie 13.0 Å apart, and corrected them likewise. That changed their energies by −0.37 eV at +2, −0.42 eV at +1 and −0.64 eV at 0. HSE06 wasn't run in that cell, and its energies at those charges are given the same changes. A still larger cell might move a level by up to as much again, either way. Any other charge takes the change of the nearest one that was repeated without a trapped carrier. Where its own hole is spread and not trapped, that state takes the change of the one without it.", "As the Fermi level rises through the gap, the defect's charge goes from +1 to 0. (+1/0) lies 0.34 eV above the valence-band top and 5.45 eV below the conduction-band bottom. No negative state was found to be stable in the gap.", "Counting from the valence-band top, the study from r²SCAN's energies, in the same gap, has (+2/+1) unsettled at 0.04 eV; (+1/0) at 0.70 eV. That study's energy at a charge of +1 isn't plain r²SCAN's, whose self-interaction tends to spread a carrier. The trapped hole's energy is taken from its orbital, as calculated in the same structure without that carrier.", "At a charge of 0, it has 4 N at 1.98 Å, where B had 4 N at 1.56 Å. At a charge of +1, with one unpaired electron and 38% of the atoms' spin on one N, it has 4 N at 1.96 to 2.02 Å, where B had 4 N at 1.56 Å.", "The defect's own relaxation in HSE06 gained 0.28 eV at +2, 0.02 eV at +1 and 0.01 eV at 0. With self-interaction taken out, the study in r²SCAN traps a hole 0.70 eV from the valence-band top, at a charge of +1. Methods can differ by half an eV or more on such a carrier, even on one structure.", "At a charge of +1 the defect can capture an electron from the conduction-band bottom, which frees 5.45 eV. The atoms then move, by 2.3 amu^½ Å in mass-weighted distance, and give 0.65 eV to phonons, so the emission peaks at 4.80 eV. Of that relaxation, 0.17 eV is the correction for the cell's size, mostly for the ions' polarisation beyond it. The motion and its forces are only those within the cell. By the forces that set off that motion, the phonons' mean energy is 102 meV. That makes the band 0.61 eV wide at half its height in the cold, and 0.62 eV at 300 K. The two states' parabolas cross 8.8 eV up, which is the classical barrier to capture without light. Any error in HSE06's gap passes into these energies. Stiff modes rule the phonons' mean energy, and far softer ones the atoms' motion, so that Huang–Rhys factor can't be trusted. This isn't the light of a transition within Gd's own d or f shells, which wasn't calculated. This hybrid's light, as it's calculated here, wasn't checked against measurement.", "The 4f electrons of Gd are held in the core, so any band edge, level or trapping that they would bring is left out.", "HSE06 often makes so wide a gap too narrow, by a few tenths of an eV or, in the widest, by over 2 eV, so levels may lie further from one edge or both than is given, and one just inside the true gap may be missed.", "The search can miss holes that are trapped on separate anions, and the hybrid was given a further start for them only where its notes say so, on one choice of atoms. So a state with several holes may lie lower than any here, by some tenths of an eV or more, which would move or add levels on the valence band's side."], "on DD-RSH-CAM": ["Our DFT code then relaxed the perfect cell and five of the defect's structures in DD-RSH-CAM, on the same lattice. The perfect cell's atoms hardly moved. The valence-band top is the perfect cell's highest level, moved by DD-RSH-CAM's step from its k-point to the true top, and the gap of 6.5 eV is DD-RSH-CAM's by our DFT code. DD-RSH-CAM's share of exact exchange falls from 100% at short range to 22% at long range, which is the inverse of the crystal's electronic permittivity, and is half way between at 0.3 Å.", "At each structure's end our DFT code searched for a lower electronic state, with the net spin free. The atoms were held in that search, so it can miss a state that is lower only once they have moved. At a charge of +2 the state that counts is that search's, with opposed moments and no net spin, and lies 0.42 eV below the state with no net spin from which the search began, which is part of its gain on relaxing.", "With r²SCAN, VASP also relaxed the states that are stable or nearly so in a larger supercell, of 280 atoms whose images lie 13.0 Å apart, and corrected them likewise. That changed their energies by −0.37 eV at +2, −0.42 eV at +1 and −0.64 eV at 0. DD-RSH-CAM wasn't run in that cell, and its energies at those charges are given the same changes. A still larger cell might move a level by up to as much again, either way. Any other charge takes the change of the nearest one that was repeated without a trapped carrier. Where its own hole is spread and not trapped, that state takes the change of the one without it.", "As the Fermi level rises through the gap, the defect's charge goes from +2 to +1, then 0. (+2/+1) lies 0.09 eV above the valence-band top and 6.45 eV below the conduction-band bottom. (+1/0) lies 0.79 eV above the valence-band top and 5.75 eV below the conduction-band bottom. No negative state was found to be stable in the gap.", "Counting from the valence-band top, the study from r²SCAN's energies, in HSE06's gap of 5.8 eV, has (+2/+1) unsettled at 0.04 eV; (+1/0) at 0.70 eV. That puts (+1/0) 5.09 eV below HSE06's conduction-band bottom. That study's energy at a charge of +1 isn't plain r²SCAN's, whose self-interaction tends to spread a carrier. The trapped hole's energy is taken from its orbital, as calculated in the same structure without that carrier.", "At a charge of 0, it has 4 N at 1.99 Å, where B had 4 N at 1.56 Å. At a charge of +1, with one unpaired electron and 52% of the atoms' spin on one N, it has 4 N at 1.97 to 2.01 Å, where B had 4 N at 1.56 Å. At a charge of +2, it has 4 N at 1.99 to 2.01 Å, where B had 4 N at 1.56 Å.", "The defect's own relaxation in DD-RSH-CAM gained 0.61 eV at +2, 0.06 eV at +1 and 0.02 eV at 0. With self-interaction taken out, the study in r²SCAN traps a hole 0.70 eV from the valence-band top, at a charge of +1. Methods can differ by half an eV or more on such a carrier, even on one structure.", "At a charge of +1 the defect can capture an electron from the conduction-band bottom, which frees 5.75 eV. The atoms then move, by 2.0 amu^½ Å in mass-weighted distance, and give 0.72 eV to phonons, so the emission peaks at 5.04 eV. Of that relaxation, 0.17 eV is the correction for the cell's size, mostly for the ions' polarisation beyond it. The motion and its forces are only those within the cell. By the forces that set off that motion, the phonons' mean energy is 117 meV. That makes the band 0.68 eV wide at half its height in the cold, and 0.69 eV at 300 K. The two states' parabolas cross 8.8 eV up, which is the classical barrier to capture without light. Any error in DD-RSH-CAM's gap passes into these energies. Stiff modes rule the phonons' mean energy, and far softer ones the atoms' motion, so that Huang–Rhys factor can't be trusted. This isn't the light of a transition within Gd's own d or f shells, which wasn't calculated. This hybrid's light, as it's calculated here, wasn't checked against measurement.", "The 4f electrons of Gd are held in the core, so any band edge, level or trapping that they would bring is left out. That near the valence-band top, and at so high a charge, (+2/+1) may not lie in the gap at all, given the error of the correction for the cell's size.", "The search can miss holes that are trapped on separate anions, and the hybrid was given a further start for them only where its notes say so, on one choice of atoms. So a state with several holes may lie lower than any here, by some tenths of an eV or more, which would move or add levels on the valence band's side.", "This Gd has no valence electron left to give once the defect's charge is 0, so at +2 the further holes are on the host's atoms."]}, "run_times": ["HSE06 single point, with a search for lower states, in our DFT code, 2 runs (128 atoms): 94 to 215 s each on 8 vCPUs (AMD EPYC).", "HSE06 relaxation, with a search for lower states, in our DFT code, 6 runs (128 atoms): 81 to 1,359 s each on 8 vCPUs (AMD EPYC, Intel Xeon).", "HSE06 band edges of the host in our DFT code (2 atoms): 5 s on 16 vCPUs (AMD EPYC).", "DD-RSH-CAM single point, with a search for lower states, in our DFT code, 2 runs (128 atoms): 129 to 271 s each on 8 vCPUs (AMD EPYC).", "DD-RSH-CAM relaxation, with a search for lower states, in our DFT code, 6 runs (128 atoms): 178 to 6,325 s each on 8 vCPUs (AMD EPYC, Intel Xeon).", "DD-RSH-CAM band edges of the host in our DFT code (2 atoms): 8 s on 16 vCPUs (AMD EPYC).", "HSE06 single point of a reference in our DFT code, 2 runs (2 to 12 atoms): 19 to 35 s each on 8 vCPUs (AMD EPYC).", "r²SCAN single point, with a search for lower states, in our DFT code, 4 runs (128 atoms): 38 to 301 s each on 8 vCPUs (AMD EPYC, Intel Xeon).", "r²SCAN single point of a reference in our DFT code, 2 runs (2 to 12 atoms): 3 to 4 s each on 8 vCPUs (AMD EPYC)."]}